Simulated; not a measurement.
{"formula": "CaIrGa", "space_group": "Imma", "property": "plasma frequency and Fermi velocity", "method": {"name": "r²SCAN", "program": "The DFT code and BoltzTraP2 26.3.1", "known_error": "In our tests on 28 metals, its plasma frequencies missed the measured ones by 13% in the median and were mostly too high, most of all in the magnets Fe and FeSn, at 1.7 and 2.6 times the measured."}, "notes": ["BoltzTraP2 interpolated the bands from 6346 irreducible k-points. The sums over the Fermi surface are at 300 K, without spin–orbit coupling. The plasma frequency is Drude's, unscreened. All electrons are taken to have one mean free path λ, which isn't calculated. Correlations that make electrons heavier are left out."], "caution": "The crystal's structure or ground state is in some doubt; see the notes after the results.", "values": {"plasma_frequency_eV": 5.04, "rms_fermi_velocity_1e5_m_per_s": 6.41, "resistivity_times_mean_free_path_1e-16_ohm_m2": 13.4, "lowest_plasma_frequency_eV": 3.7, "highest_plasma_frequency_eV": 5.91, "resistivity_times_mean_free_path_along_best_axis_1e-16_ohm_m2": 10.3, "resistivity_times_mean_free_path_along_worst_axis_1e-16_ohm_m2": 20.7}, "structure": {"cell": {"a": 5.357, "b": 5.689, "c": 7.127}, "sites": [["Ca", "4e", 0, 0.25, 0.6362], ["Ir", "4a", 0, 0, 0], ["Ga", "4c", 0.25, 0.25, 0.25]], "relaxed_in": "r²SCAN", "starting_structure": "a calculated one from the Alexandria database"}, "ground_state": {"method": "r²SCAN", "program": "dft", "energy_above_hull_meV_per_atom": 41, "magnetic_order": "none"}, "notes_on_the_results": {"notes": ["The plasma frequency is 5.91 eV along c, 5.24 along a and 3.70 along b, with a root mean square of 5.04. On their own k-mesh, these sums have 0.43 states per eV and atom at the Fermi level.", "The resistivity times λ is 10.3 × 10⁻¹⁶ Ω m² along c, 12.7 along a and 20.7 along b, with a harmonic mean of 13.4.", "The remaining notes are on the crystal's structure and ground state.", "The crystal lies 41 meV per atom above another structure of this formula, one from OQMD in space group Pnma."]}, "run_times": {"this_property": ["r²SCAN single point with band energies (6 atoms, 432 k-points, bands at 125 k-points): 14 s on 4 vCPUs (AMD EPYC).", "r²SCAN single point with band energies, 10 runs (6 atoms, 432 k-points): from 9 s (bands at 320 k-points) to 26 s (bands at 2,115 k-points) on 16 vCPUs (AMD EPYC), summing to 2.6 min.", "BoltzTraP2, band interpolation and Boltzmann transport, 4 runs (6 atoms, 4 bands): from 7 s (125 irreducible k-points) to 28 s (2,197 irreducible k-points) on 4 vCPUs (Intel Xeon), summing to 53 s.", "BoltzTraP2, band interpolation and Boltzmann transport (6 atoms, 4 bands, 6,346 irreducible k-points): 2.1 min on 32 vCPUs (Intel Xeon).", "Together these used 1.9 vCPU-hours."]}}